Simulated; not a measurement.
{"formula": "Tl6MgI2Br6", "space_group": "Fm-3m", "property": "band gap", "method": {"name": "HSE06, without phonons or spin–orbit coupling, but for the values that name the coupling", "program": "dft", "known_error": "In our tests on ten halides of Tl or Pb, HSE06 without spin–orbit coupling missed the measured gap by 0.3 eV on average, either way."}, "notes": ["The change that spin–orbit coupling makes to the gap is from HSE06 made self-consistent with it.", "In our tests on five halides of Tl or Pb, HSE06's gap with the coupling was 0.4 to 1.0 eV narrower than the measured one."], "structure": {"cell": {"a": 13.315}, "sites": [["Tl", "24d", 0, 0.25, 0.25], ["Mg", "4a", 0, 0, 0], ["I", "8c", 0.25, 0.25, 0.25], ["Br", "24e", 0.2056, 0, 0]], "relaxed_in": "r²SCAN+rVV10", "starting_structure": "a calculated one, made by putting other elements into a structure from the Materials Project or the Crystallography Open Database and relaxing it with the learned potential PET-OMat"}, "values": {"band_gap_eV": 3.15, "gap_type": "direct", "valence_top_at": "Γ", "conduction_bottom_at": "Γ", "least_direct_gap_eV": 3.15, "band_gap_with_spin_orbit_eV": 2.57, "least_direct_gap_with_spin_orbit_eV": 2.57}, "ground_state": {"method": "r²SCAN+rVV10", "program": "dft", "energy_above_hull_meV_per_atom": 78, "band_gap_eV": 2.74, "band_gap_with_spin_orbit_eV": 2.18, "magnetic_order": "none"}, "run_times": {"this_property": ["HSE06 single point with band energies (15 atoms, 16 k-points, bands at 2 k-points): 40 s on 16 vCPUs (Intel Xeon).", "HSE06 single point (15 atoms, 2×2×2 k-mesh): 10 s on 16 vCPUs (Intel Xeon).", "HSE06+SOC single point (15 atoms, 2×2×2 k-mesh): 50 s on 16 vCPUs (Intel Xeon).", "Together these used 27 vCPU-minutes."]}}